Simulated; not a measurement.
{"formula": "C22H20F12HgN4P2", "space_group": "P-1", "property": "electric field gradients and quadrupole couplings", "method": {"name": "r²SCAN+rVV10", "program": "dft", "known_error": "These runs use's own PAW data, which differ from the ground state's."}, "notes": ["The gradients are for atoms at rest. Vzz is the tensor's principal value of largest size. A coupling is the size of eQVzz/h, for the isotope's tabulated quadrupole moment Q (Stone, IAEA, INDC(NDS)-0833, 2021). A site's number counts its element's sites in the structure's order.", "Spin–orbit coupling is left out, which can move the gradients at and beside Hg. In our tests it moved some heavy elements' by next to nothing, and Bi's in Bi₂Se₃ by over half.", "We haven't compared a gradient at Hg with measurement, so the known error doesn't cover it.", "Our tests had no ²H, and no ¹⁴N in a molecule. Where water or a CH₃, NH₃ or NH₄ group turns, a measured coupling is an average, and can be far smaller.", "The remaining notes are on the crystal's structure and ground state.", "In a crystal of molecules, the gap in r²SCAN+rVV10 was typically 35 to 45% narrower than by G₀W₀ in our tests."], "caution": "Some of these results are doubtful; see the notes after them.", "structure": {"cell": {"a": 8.283, "b": 9.363, "c": 9.555, "alpha": 62.85, "beta": 63.55, "gamma": 72.7}, "sites": [["N", "2i", 0.1995, 0.9922, 0.2115], ["N", "2i", 0.289, 0.1729, 0.9599], ["H", "2i", 0.027, 0.0689, 0.5647], ["H", "2i", 0.0506, 0.5113, 0.8311], ["H", "2i", 0.1822, 0.8113, 0.4458], ["H", "2i", 0.2203, 0.1332, 0.6424], ["H", "2i", 0.2373, 0.4276, 0.2155], ["H", "2i", 0.3053, 0.5947, 0.316], ["H", "2i", 0.3558, 0.0403, 0.3116], ["H", "2i", 0.3817, 0.3757, 0.7481], ["H", "2i", 0.4256, 0.1988, 0.7064], ["H", "2i", 0.4738, 0.2698, -0.0126], ["Hg", "1a", 0, 0, 0], ["C", "2i", 0.0249, 0.4415, 0.7802], ["C", "2i", 0.0498, 0.747, 0.3362], ["C", "2i", 0.0965, 0.8678, 0.3703], ["C", "2i", 0.1184, 0.2276, 0.677], ["C", "2i", 0.1379, 0.5253, 0.244], ["C", "2i", 0.1548, 0.3185, 0.7393], ["C", "2i", 0.1785, 0.0558, 0.0616], ["C", "2i", 0.1764, 0.62, 0.3003], ["C", "2i", 0.3244, 0.2702, 0.778], ["C", "2i", 0.3218, 0.0702, 0.2043], ["C", "2i", 0.3789, 0.1835, 0.0453], ["P", "2i", 0.3489, 0.7401, 0.7149], ["F", "2i", 0.131, 0.7466, 0.7816], ["F", "2i", 0.3375, 0.9157, 0.5653], ["F", "2i", 0.3225, 0.8287, 0.8371], ["F", "2i", 0.3591, 0.5655, 0.8632], ["F", "2i", 0.375, 0.6535, 0.5916], ["F", "2i", 0.435, 0.2625, 0.3526]], "relaxed_in": "r²SCAN+rVV10", "starting_structure": "a measured one from the Crystallography Open Database"}, "values": {"sites": {"N1": {"Vzz_1e21_V_per_m2": -4.23, "asymmetry": 0.03, "isotope": "14N", "quadrupole_coupling_size_MHz": 2.09, "highest_NQR_line_MHz": 1.58}, "N2": {"Vzz_1e21_V_per_m2": -4.11, "asymmetry": 0.01, "isotope": "14N", "quadrupole_coupling_size_MHz": 2.03, "highest_NQR_line_MHz": 1.53}, "H1": {"Vzz_1e21_V_per_m2": 2.56, "asymmetry": 0.05, "isotope": "2H", "quadrupole_coupling_size_MHz": 0.177, "highest_NQR_line_MHz": 0.135}, "H2": {"Vzz_1e21_V_per_m2": 2.71, "asymmetry": 0.07, "isotope": "2H", "quadrupole_coupling_size_MHz": 0.187, "highest_NQR_line_MHz": 0.144}, "H3": {"Vzz_1e21_V_per_m2": 2.52, "asymmetry": 0.07, "isotope": "2H", "quadrupole_coupling_size_MHz": 0.174, "highest_NQR_line_MHz": 0.134}, "H4": {"Vzz_1e21_V_per_m2": 2.63, "asymmetry": 0.08, "isotope": "2H", "quadrupole_coupling_size_MHz": 0.182, "highest_NQR_line_MHz": 0.14}, "H5": {"Vzz_1e21_V_per_m2": 2.77, "asymmetry": 0.06, "isotope": "2H", "quadrupole_coupling_size_MHz": 0.192, "highest_NQR_line_MHz": 0.146}, "H6": {"Vzz_1e21_V_per_m2": 2.75, "asymmetry": 0.06, "isotope": "2H", "quadrupole_coupling_size_MHz": 0.19, "highest_NQR_line_MHz": 0.145}, "H7": {"Vzz_1e21_V_per_m2": 2.73, "asymmetry": 0.09, "isotope": "2H", "quadrupole_coupling_size_MHz": 0.189, "highest_NQR_line_MHz": 0.146}, "H8": {"Vzz_1e21_V_per_m2": 2.56, "asymmetry": 0.07, "isotope": "2H", "quadrupole_coupling_size_MHz": 0.177, "highest_NQR_line_MHz": 0.135}, "H9": {"Vzz_1e21_V_per_m2": 2.58, "asymmetry": 0.05, "isotope": "2H", "quadrupole_coupling_size_MHz": 0.178, "highest_NQR_line_MHz": 0.136}, "H10": {"Vzz_1e21_V_per_m2": 2.8, "asymmetry": 0.1, "isotope": "2H", "quadrupole_coupling_size_MHz": 0.193, "highest_NQR_line_MHz": 0.15}, "Hg": {"Vzz_1e21_V_per_m2": -102, "asymmetry": 0.2, "Vzz_axis": "towards a neighbouring C", "isotope": "201Hg", "quadrupole_coupling_size_MHz": 952, "highest_NQR_line_MHz": 479}, "C1": {"Vzz_1e21_V_per_m2": 3.46, "asymmetry": 0.08}, "C2": {"Vzz_1e21_V_per_m2": 2.45, "asymmetry": 0.67}, "C3": {"Vzz_1e21_V_per_m2": 4.04, "asymmetry": 0.27}, "C4": {"Vzz_1e21_V_per_m2": 3.37, "asymmetry": 0.06}, "C5": {"Vzz_1e21_V_per_m2": 3.66, "asymmetry": 0.05}, "C6": {"Vzz_1e21_V_per_m2": 2.55, "asymmetry": 0.65}, "C7": {"Vzz_1e21_V_per_m2": -2.54, "asymmetry": 0.2}, "C8": {"Vzz_1e21_V_per_m2": 3.19, "asymmetry": 0.19}, "C9": {"Vzz_1e21_V_per_m2": 4.03, "asymmetry": 0.3}, "C10": {"Vzz_1e21_V_per_m2": -2.82, "asymmetry": 0.21}, "C11": {"Vzz_1e21_V_per_m2": -2.73, "asymmetry": 0.18}, "P": {"Vzz_1e21_V_per_m2": -0.57, "asymmetry": 0.85}, "F1": {"Vzz_1e21_V_per_m2": 18.9, "asymmetry": 0.01}, "F2": {"Vzz_1e21_V_per_m2": 18.7, "asymmetry": 0.05}, "F3": {"Vzz_1e21_V_per_m2": 18.7, "asymmetry": 0.03}, "F4": {"Vzz_1e21_V_per_m2": 19.0, "asymmetry": 0.02}, "F5": {"Vzz_1e21_V_per_m2": 18.7, "asymmetry": 0.03}, "F6": {"Vzz_1e21_V_per_m2": 18.9, "asymmetry": 0.02}}}, "ground_state": {"method": "r²SCAN+rVV10", "program": "dft", "energy_above_hull_meV_per_atom": 183, "magnetic_order": "none"}, "notes_on_the_results": {"notes": ["Where the asymmetry is near 1, Vzz's sign and axis say little."]}, "run_times": {"this_property": ["r²SCAN+rVV10 single point with electric field gradients (61 atoms, 80 k-points): 74 s on 4 vCPUs (Intel Xeon)."]}}